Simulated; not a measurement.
{"formula": "KFeCl3", "space_group": "Pnma", "property": "orbital make-up of the electronic states", "method": {"name": "r²SCAN+U (U = 2.5 eV on Fe), with Löwdin's projections of the states", "program": "our DFT code", "known_error": "In our tests on eleven compounds of Cr to Ni, VASP's U, which acts on other orbitals than our DFT code's, gave the d states 1 to 9 points more of the valence edge, in one made the lowest empty state another band's, and moved the d states' centre up by up to 0.4 eV and the anion's p down by up to 0.6 in the five where those were compared, while another choice of orbitals often changes a share by 10 to 60% of itself."}, "notes": ["Our DFT code projects the states on free atoms' orbitals, made orthogonal by Löwdin's method, and our own script averages over energy, so counts and shares are approximate.", "A shell's centre is the mean energy of the middle 80% of its filled states, over all its element's atoms, and its marks are the means around their 10% and 90% points. Its count includes its share of the bonds, so a formally empty shell has one too.", "Energies are from the valence-band top, and states are counted down to −12 eV, or −17 for K 3p and Cl 3p. A shell may have gaps between its marks, so its centre is a mean and needn't be a level. Weight in a distant band can pull a mark far out, and the centre too.", "The U lowers the filled states of the shell that it acts on and raises the empty ones, so these figures depend on its size.", "The shares of the highest filled and the lowest empty state are means over any states that are degenerate with them. Those within 0.3 eV can differ, since a flatter band nearby can outweigh that state.", "The rest of the states lies in shells that aren't named, such as most elements' outer s, or in no orbital, as between the atoms. Most metals' empty p shells aren't projected on, so their neighbours' counts and shares take in part of that weight.", "The remaining notes are on the crystal's structure and ground state.", "In our tests on five chlorides and bromides, the gap in r²SCAN with a U was up to 1.5 eV too narrow.", "r²SCAN+U can choose the wrong magnetic order, or give one to a crystal that really has none."], "caution": "The crystal's structure or ground state is in some doubt; see the notes after the results.", "structure": {"cell": {"a": 8.776, "b": 3.859, "c": 14.117}, "sites": [["K", "4c", 0.06, 0.25, 0.1732], ["Fe", "4c", 0.3363, 0.25, 0.9483], ["Cl", "4c", 0.2262, 0.25, 0.7954], ["Cl", "4c", 0.3237, 0.25, 0.5071], ["Cl", "4c", 0.478, 0.25, 0.099]], "relaxed_in": "r²SCAN+U (U = 2.5 eV on Fe)", "starting_structure": "a measured one from the Crystallography Open Database"}, "values": {"filled_shells": {"K 3p": {"electrons_per_atom": 6.0, "centre_eV": -12.28, "lower_mark_eV": -12.4, "upper_mark_eV": -12.2}, "Fe 3d": {"electrons_per_atom": 6.2, "centre_eV": -3.34, "lower_mark_eV": -5.1, "upper_mark_eV": -0.2}, "Cl 3p": {"electrons_per_atom": 5.7, "centre_eV": -2.37, "lower_mark_eV": -4.2, "upper_mark_eV": -1.1}}, "shares_within_0.3_eV_of_the_valence_band_top_percent": {"Fe 3d": 90, "Cl 3p": 8, "the rest": 1}, "shares_within_0.3_eV_of_the_conduction_band_bottom_percent": {"Fe 3d": 90, "Cl 3p": 6, "the rest": 4}, "shares_of_the_highest_filled_state_percent": {"Fe 3d": 85, "Cl 3p": 14, "the rest": 1}, "shares_of_the_lowest_empty_state_percent": {"Fe 3d": 91, "Cl 3p": 4, "the rest": 5}}, "ground_state": {"method": "r²SCAN+U", "program": "our DFT code", "energy_above_hull_meV_per_atom": 0, "magnetic_order": "antiferromagnetic", "kind_of_order_is_decided_in_this_method": false}, "notes_on_the_results": {"notes": ["The highest energy at which K 3p holds most of the states is −12.13 eV, and the next band begins 6.75 eV above that.", "The remaining notes are on the crystal's structure and ground state.", "An atom of Fe has a shortest bond of 2.36 Å, against 2.49 in the starting structure.", "The magnetic order is undecided, since the lowest states are too close to rank with confidence.", "The electrons with a U may settle in several states, and this is the lowest that a search found in this cell."]}, "run_times": {"this_property": ["Our DFT code, r²SCAN+U single point with density of states (20 atoms, 63 k-points, 392-point k-mesh for the density of states, spin-polarised): 95 s on 16 vCPUs (AMD EPYC)."]}}